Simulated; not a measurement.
{"material": "amorphous Ga₂₇Sb₁₀Ge₈Te₅₅", "family": "selector and phase-change alloys", "design": {"base": "Te", "second": "Ge", "second_percent": 8, "third": "Ga", "third_percent": 27, "fourth": "Sb", "fourth_percent": 10}, "nominal_atomic_percent": {"Ga": 27.0, "Ge": 8.0, "Sb": 10.0, "Te": 55.0}, "method": "A learned potential (a NEP) cooled 6 melts of about 100 atoms (starting temperature 1200 K) at 0.7 K/ps, under 0.3 GPa, and another, PET-MAD, annealed them. r²SCAN+rVV10 then relaxed each glass's atoms and volume at 0 K. The melts were cooled under a load, which was chosen to bring six trial glasses near their measured densities. So fast a quench leaves more disorder than a real glass has, and the composition may really crystallise or unmix. VASP then calculated the cells in r²SCAN+rVV10 at one k-point, without spin. A cell counts as relaxed if no force is over 0.15 eV/Å. A learned potential proposes how the ions follow a strain or a field, and directions in which it slides are pinned. That can leave one cell's modulus a fifth too high. The moduli are Voigt's averages, an upper bound. Neighbours are counted within 0.4 Å of the sum of their covalent radii but not across four-membered rings, and their means are over the atoms. The mean bond length averages each kind of bond's median. The formation energy is from the elements' crystals and molecules, whose runs had their own cutoff and k-meshes, with no correction. The electrons' responses are plain r²SCAN's. The spectrum is of independent electrons on a finer mesh, with the empty bands raised by HSE06's shift. Tauc's line is fitted where α is 100,000 to 400,000 per cm. The index is at 1550 nm, from that spectrum alone. The index leaves out the defects' absorption, below the Tauc gap or under 0.25 eV in r²SCAN. A nearly gapless cell's index can be a fifth from the others'.", "check_against_measurements": {"summary": "Against measurements on chalcogenide films and glasses, this method's mean error, and its root-mean-square error in a change, were: density 3% low and 4% (32 cases, and 1 with no value); Young's modulus 14% low and 20% (32 cases); index 7% high and 11% (18 cases); dielectric constant κ 4% high and 24% (8 cases, and 2 with no value); Tauc gap 22% low and 29% (27 cases). Over amorphous materials of all sorts, they were 1% high and 2% for 50 bond lengths, and 1% high and 13% for 53 coordination numbers. Between like materials the Tauc gap did no better than predicting no change. There were too few cases to judge dielectric constant κ. No formation energy or thermal conductivity was compared.", "properties": {"density": {"bar": "met", "least_change_taken_as_resolved": "10%"}, "Young's modulus": {"bar": "missed, with an error in a change of 20%, against a bar of 13% and 44% for predicting no change", "least_change_taken_as_resolved": "22%"}, "refractive index": {"bar": "missed, with an error in a change of 11%, against a bar of 3.5% and 22% for predicting no change", "least_change_taken_as_resolved": "13%"}, "mean bond length": {"bar": "missed, with an error in a change of 2.7% among films, against a bar of 2% and 22% for predicting no change", "least_change_taken_as_resolved": "4%"}, "mean coordination number": {"bar": "missed, with an error in a change of 13% (15% among films), against a bar of 10% and 69% for predicting no change", "least_change_taken_as_resolved": "17%"}}, "failed": {"Tauc gap, between like materials": "an error in a change of 29%, against a bar of 9% and 24% for predicting no change"}}, "remarks": ["Tauc's line is fitted to the cells' mean r²SCAN spectrum of independent electrons, raised by that much, where α is 100,000 to 400,000 cm⁻¹."], "density_g_per_cm3": {"mean": 5.448, "standard_error": 0.035, "cells": 6}, "youngs_modulus_gpa": {"mean": 26.915, "standard_error": 0.818, "cells": 6}, "refractive_index": {"mean": 3.998, "standard_error": 0.076, "cells": 4}, "static_dielectric_constant": {"mean": 21.464, "standard_error": 1.474, "cells": 4}, "tauc_gap_ev": {"mean": 0.704, "standard_error": 0.064, "cells": 4}, "mean_coordination": {"mean": 3.073, "standard_error": 0.011, "cells": 6}, "mean_bond_length_angstrom": {"mean": 2.705, "standard_error": 0.006, "cells": 6}, "formation_energy_ev_per_atom": {"mean": -0.171, "standard_error": 0.005, "cells": 6}, "reuss_lower_bound_on_youngs_modulus_gpa": 25.05, "neighbours": {"Ga": {"Ga": {"number": 0.037, "median_distance_angstrom": 2.427}, "Ge": {"number": 0.099, "median_distance_angstrom": 2.506}, "Sb": {"number": 0.111, "median_distance_angstrom": 2.691}, "Te": {"number": 3.71, "median_distance_angstrom": 2.661}}, "Ge": {"Ga": {"number": 0.333, "median_distance_angstrom": 2.506}, "Ge": {"number": 0.167, "median_distance_angstrom": 2.677}, "Sb": {"number": 0.417, "median_distance_angstrom": 2.723}, "Te": {"number": 2.542, "median_distance_angstrom": 2.74}}, "Sb": {"Ga": {"number": 0.3, "median_distance_angstrom": 2.691}, "Ge": {"number": 0.333, "median_distance_angstrom": 2.723}, "Sb": {"number": 0.5, "median_distance_angstrom": 2.907}, "Te": {"number": 1.95, "median_distance_angstrom": 2.9}}, "Te": {"Ga": {"number": 1.821, "median_distance_angstrom": 2.661}, "Ge": {"number": 0.37, "median_distance_angstrom": 2.74}, "Sb": {"number": 0.355, "median_distance_angstrom": 2.9}, "Te": {"number": 0.036, "median_distance_angstrom": 2.786}}}, "spectrum": {"note": "Near and below the gap it includes the defect states that so fast a quench leaves.", "photon_energy_ev": [0.2, 0.7, 1.2, 1.7, 2.2, 2.7, 3.2, 3.7], "epsilon_2": [0.0, 0.591, 4.463, 8.192, 10.802, 12.785, 13.885, 13.761]}, "notes_on_the_results": {"remarks": ["HSE06's highest filled and lowest empty levels at Γ, which may be a defect's, lie 0.97, 0.86, 0.79, 0.63 eV apart in the cells. It puts the six levels on each side of the gap 0.32 eV further apart, on average, than r²SCAN does.", "The cells' own indices are 4.066, 3.764, 4.055, 4.103, and those cells' mean density is 5.465 g/cm³.", "These cells' mean spectrum absorbs at the index's wavelength (α is about 10,000 cm⁻¹), so that figure is the real part."]}, "run_times": ["melt and quench on a learned NEP in LAMMPS, and an anneal on PET-MAD-S 1.6, 6 runs (98 to 102 atoms): 776 to 855 s each on 4 vCPUs (AMD EPYC).", "r²SCAN+rVV10 relaxation in VASP, 6 runs (98 to 102 atoms): 441 to 1,586 s each on 16 vCPUs (AMD EPYC, Intel Xeon).", "r²SCAN response to a field in VASP, 4 runs (98 to 102 atoms): 1,695 to 4,295 s each on 16 vCPUs (AMD EPYC).", "r²SCAN+rVV10 force constants in VASP, 4 runs (98 to 102 atoms): 417 to 850 s each on 16 vCPUs (AMD EPYC, Intel Xeon).", "r²SCAN+rVV10 elastic constants in VASP, 6 runs (98 to 102 atoms): 720 to 964 s each on 16 vCPUs (AMD EPYC, Intel Xeon).", "HSE06 levels in VASP, 4 runs (98 to 102 atoms): 94 to 205 s each on 16 vCPUs (AMD EPYC, Intel Xeon).", "r²SCAN optical spectrum in VASP, 4 runs (98 to 102 atoms): 480 to 799 s each on 16 vCPUs (AMD EPYC)."]}